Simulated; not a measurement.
{"formula": "V", "space_group": "Im-3m", "property": "the elastic constants, and the bulk, shear and Young's moduli, in HSE06+D3", "method": {"name": "small strains in HSE06, starting from the crystal as relaxed in HSE06+D3", "program": "dft", "run_in": "HSE06+D3", "in_general": "The crystal is relaxed in HSE06, with D3 dispersion if its ground state is in HSE06+D3 or has layers, chains or molecules, and strained slightly along each independent direction, in its magnetic order. Each cell's atoms are relaxed on a coarse k-mesh, and r²SCAN's change of stress on a fine one corrects for that, except in magnetic, correlated or nearly gapless insulators. The moduli are Hill's means at 0 K. The DFT code relaxes the crystal and each strained cell's atoms, and gives the stresses. Our own scripts combine them and fit the constants."}, "caution": "Some of these results are doubtful; see the notes after them.", "values": {"bulk_modulus_in_HSE06+D3_in_GPa": 205, "shear_modulus_in_HSE06+D3_in_GPa": 28, "Young's_modulus_in_HSE06+D3_in_GPa": 80}, "structure": {"cell": {"a": 2.923}, "sites": [["V", "2a", 0, 0, 0]], "relaxed_in": "HSE06+D3", "starting_structure": "a measured one from the Crystallography Open Database"}, "notes_on_the_results": {"notes": ["The DFT code strained the relaxed crystal in HSE06+D3. Its largest moment is 0.53 μB. Its stresses are corrected for a coarse k-mesh by runs of r²SCAN+rVV10. r²SCAN has next to no gap there, so that correction is rough. HSE06 is poor for d metals. In a magnetic alloy or element, HSE06+D3 has several states of the d orbitals, and one of lower symmetry may lie below this one. In our tests in HSE06 one did in four of eight such metals, by 0.04 to 0.21 eV per atom.", "Elastic constants in GPa (atoms relaxed under strains of about 2%): C₁₁ = 312, C₁₂ = 152, C₄₄ = 11.1.", "A polycrystal, by Hill's mean: bulk modulus 205 GPa, shear modulus 27.8 GPa, Young's modulus 79.8 GPa, Poisson's ratio 0.44. The crystal is so anisotropic that the mean is only a rough guide, since Reuss's and Voigt's bounds put the shear modulus between 17.0 and 38.6 GPa.", "With 5,832 k-points on the coarse mesh in place of 4,096, the bulk and shear moduli are 204 and 29.0 GPa, and single strains' stiffnesses move by up to 14%.", "Held at the hybrid's lattice and not its own, and with its atoms relaxed, r²SCAN+rVV10 gives a bulk modulus of 239 GPa and a shear modulus of 33.1 GPa."], "on_the_method": {"caveats": ["The DFT code strained the relaxed crystal in HSE06+D3. Its largest moment is 0.53 μB. Its stresses are corrected for a coarse k-mesh by runs of r²SCAN+rVV10.", "With 5,832 k-points on the coarse mesh in place of 4,096, the bulk and shear moduli are 204 and 29.0 GPa, and single strains' stiffnesses move by up to 14%.", "r²SCAN has next to no gap there, so that correction is rough. HSE06 is poor for d metals. In a magnetic alloy or element, HSE06+D3 has several states of the d orbitals, and one of lower symmetry may lie below this one. In our tests in HSE06 one did in four of eight such metals, by 0.04 to 0.21 eV per atom."]}}, "run_times": {"this_calculation": ["r²SCAN+rVV10 relaxation in a fixed cell for the elastic constants, 2 runs (1 atom, 32×32×32 k-mesh, spin-polarised, 1 step): 15 to 16 s each on 4 vCPUs (AMD EPYC).", "r²SCAN+rVV10 relaxation in a fixed cell for the elastic constants, 4 runs (1 atom, 32×32×32 k-mesh, spin-polarised, 1 step): 18 to 58 s each on 16 vCPUs, summing to 2.1 min.", "HSE06+D3 relaxation in a fixed cell for the elastic constants, 4 runs (1 atom, 16×16×16 k-mesh, spin-polarised, 1 step): 2.1 to 6.6 min each on 16 vCPUs, summing to 17 min.", "r²SCAN+rVV10 single point for the elastic constants, 16 runs (1 atom, spin-polarised): from 5 s (16×16×16 k-mesh) to 1.7 min (32×32×32 k-mesh) on 4 vCPUs, summing to 8.2 min.", "HSE06+D3 single point for the elastic constants, 2 runs (1 atom, 18×18×18 k-mesh, spin-polarised): 7.0 to 14 min each on 16 vCPUs.", "Together these used 12 vCPU-hours."]}}